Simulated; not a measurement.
{"formula": "Pr3SiN3Se2", "space_group": "R-3", "property": "refractive index and optical absorption", "method": {"name": "r²SCAN by independent particles, moved to HSE06's gap, without excitons, local fields, phonons or spin–orbit coupling", "program": "our DFT code", "known_error": "We have no test with 4f electrons held in the core, and in our tests on 54 other crystals with direct gaps over 1.2 eV, it missed the refractive index measured below the gap by 3% on average."}, "notes": ["The 4f electrons of Pr are held in the core, so every transition from or to them is missing, and the real crystal can absorb light below these onsets.", "The onsets share the error of HSE06's gap. In our tests on six semiconductors with 4f electrons in the core, HSE06's gap was narrower than the measured one, mostly an edge of absorption, by 0.35 eV on average and by up to 0.6.", "Coordinates of k are in the reciprocal axes of the conventional cell.", "The remaining notes are on the crystal's structure and ground state.", "Pr is calculated as trivalent, with its 4f electrons held in the core, so their moment and levels are left out. Its PAW file is pslibrary's, regenerated with an added f projector that was set by agreement with VASP.", "The gap in r²SCAN is usually too narrow, but the 4f levels that are left out, above all Pr's and Tb's, can really lie inside a wide gap, and make the real one narrower still."], "values": {"refractive_index_at_long_wavelengths": 2.46, "electronic_permittivity": 6.05, "refractive_index_at_589_nm": 2.6, "refractive_index_at_589_nm_by_polarisation": {"across c": 2.59, "along c": 2.63}, "birefringence_at_long_wavelengths": 0.021, "birefringence_at_589_nm": 0.033, "abbe_number": 13, "onset_of_direct_absorption_at_1_per_μm_eV": 3.12, "onset_above_band_gap_eV": 0.14, "onset_of_direct_absorption_at_10_per_μm_eV": 3.57, "direct_absorption_at_589_nm_per_μm": 0, "efficiency_of_an_ideal_solar_cell_0.5_μm_thick_by_direct_absorption_percent": 3.5}, "structure": {"cell": {"a": 19.085, "c": 10.568}, "sites": [["Pr", "18f", 0.0132, 0.1481, 0.1112], ["Pr", "18f", 0.0185, 0.2524, 0.805], ["Pr", "18f", 0.0691, 0.8463, 0.5414], ["Si", "18f", 0.006, 0.0932, 0.7054], ["N", "18f", 0.0059, 0.0915, 0.325], ["N", "18f", 0.0083, 0.1196, 0.8679], ["N", "18f", 0.0196, 0.1778, 0.6254], ["Se", "18f", 0.0401, 0.2925, 0.2889], ["Se", "18f", 0.0407, 0.5408, 0.6656]], "relaxed_in": "r²SCAN", "starting_structure": "a measured one from the Crystallography Open Database"}, "ground_state": {"method": "r²SCAN", "program": "our DFT code", "energy_above_hull_meV_per_atom": 0, "magnetic_order_without_4f_moments": "none"}, "notes_on_the_results": {"notes": ["Every transition is moved up by 0.60 eV, which makes the least direct gap 3.00 eV, as in HSE06. That is also its band gap, to within 0.02 eV.", "The transition across r²SCAN's least direct gap, at a point near k = (0.17, −0.08, 0.25), is forbidden or nearly so: its Kane energy 2|p|²/m is under 0.01 eV. The first transition at that point whose mean Kane energy is 1 eV or more lies 1.26 eV higher.", "The polarisations' onsets lie close together: their spread, from where one reaches 1 per μm to where all do, is 0.01 eV.", "Up to 10 eV, the mean ε₂, smoothed by 0.1 eV, has a peak of 9.3 at 6.3 eV.", "Sunlight (AM1.5G) offers 1.9 mA/cm² above the band gap of 2.98 eV, of which a film 500 nm thick on a mirror, with no reflection at its front, absorbs 1.4. With only the radiative loss of a perfect absorber with that gap, a film's efficiency would be 3.5%."]}, "run_times": {"this_property": ["Our DFT code, HSE06 single point with band energies (54 atoms, 2×2×2 k-mesh, bands at 2 k-points): 9.3 min on 32 vCPUs (AMD EPYC).", "Our DFT code, r²SCAN single point with independent-particle optics (54 atoms, 3×3×3 k-mesh, 553 bands, k·p interpolation between the k-points): 1.8 min on 16 vCPUs (Intel Xeon).", "Our DFT code, r²SCAN single point with independent-particle optics (54 atoms, 3×3×3 k-mesh, 1 k-point for the optics, 176 empty bands): 51 s on 16 vCPUs (AMD EPYC).", "Together these used 5.7 vCPU-hours."]}}